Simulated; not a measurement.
{"film": "amorphous In–Ga–Zn oxide (In:Ga:Zn = 1:3:2)", "defect": "one added H", "method": "Plane-wave PAW DFT in VASP 6.6.1, with the potentials In_d, Ga_d_GW, Zn, O and H, at 450 eV, in a periodic amorphous cell of about 72 metal atoms, made self-consistent at the one k-point (¼, ¼, ¼). Each run begins with a rough one in PBEsol, which in a charged cell gives a BRMIX warning, as it starts from neutral atoms. Every run is a single point at a structure that r²SCAN relaxed in our DFT code, in a cell that a learned potential had quenched. A defect's structure is a minimum from a search about one site. It needn't be the lowest there, nor its charge the stable one. The cell has one defect for about 100 O, and a uniform background cancels any charge. Its O are matched to the perfect film's by the least movement, which also names any vacant site, and a distance from the defect is from the nearest of that site and its H. r²SCAN and LAK are meta-GGAs, and HSE06 is a screened hybrid. A quadrupole coupling, as NMR sees it, is C_Q = eQV_zz/h, where V_zz is the largest principal value in size of the electric field gradient at the nucleus, with the atoms at rest and no spin. η is that tensor's asymmetry, from 0 to 1, and near 1 the sign of C_Q means little. Q is 2.85783 for ²H, −25.58 for ¹⁷O, 772 for ¹¹⁵In, 107 for ⁷¹Ga and 122 for ⁶⁷Zn, in mb (Pyykkö, Mol. Phys. 116, 1328, 2018), the last good to 8%. The cores are frozen, so their polarisation is left out. The atoms described are any H, any hydroxyl's O, the nearest metal to any H on metal and, where electrons are trapped, the nearby metal or pair of metals whose spheres gain most s electrons in r²SCAN. Beside an H, those must also match the metals that hold the electrons in our DFT code. If that leaves no O or no metal, the most changed one is added, which is that within 4 Å whose 1s level the defect moves most, up or down. In, Ga and Zn count as bonded to O within 2.65, 2.35 and 2.5 Å, and to H within 2.45, 2.2 and 2.25, and H to O within 1.3.", "film's_making": "The film is modelled by 8 cubic, periodic and stoichiometric cells of 168 atoms, with no surface and no hydrogen of their own. A learned potential cooled each from a melt, at 10 K/ps from 1,900 to 700 K, at no pressure. r²SCAN relaxed the cells to zero pressure, though a cube keeps a shear stress of about 1 GPa, and aged them: it put a vacancy (neutral, and +2) or a proton at each O, or a hydride beside each metal atom, relaxed, undid that and relaxed again, and kept any form that was over 0.04 eV lower with no O–O or metal–metal bond. A wider search can still find lower ones. A sputtered or ALD film isn't made so, and its structure may differ.", "known_errors": "Against PySCF's r²SCAN with all electrons in 11 small molecules, the gradients at In, Ga and Zn were on average 10 to 12% too small with the usual potentials, and 2 to 4% with semicore ones, which free the next s and p shells. With either they were about 4% too small at O, and 3% too large at H. In four cells of amorphous InGaZnO₄, semicore potentials raised In's by 10%, Ga's by 9% and Zn's by 4%. No value here is corrected for that. In five defects' cells with the usual potentials, a cutoff of 600 eV or four k-points moved an element's in r²SCAN by under 1% on average. No larger cell was tried, and no second code has repeated a film.", "lab_check": "Against seven measured couplings of Zn, Ga and O in crystalline oxides and hydroxides, r²SCAN's median miss was 20%, which misses our bar of 15%, LAK's 20% and HSE06's 18%. r²SCAN's were 20 to 26% too small at three Ga, 43% at the one Zn, and up to 17% too large at three O. With semicore potentials, which we tried afterwards, its median miss was 18%. We found none at In or H, or in a film.", "series": "Quadrupole couplings: added H atoms in amorphous In–Ga–Zn oxide (In:Ga:Zn = 1:3:2)", "cell": {"name": "cell 8, site 108", "atoms_with_no_defect": "In12 Ga36 Zn24 O96", "side_Å": 12.84, "film's_density_g/cm³": 5.48}, "charge": "−1", "hydrogen_is": "a hydroxyl", "atoms_within_4_Å_of_the_defect_or_described_below,_by_their_numbers_in_this_cell,_xyz_in_Å": "H 168: 0.00 0.00 0.00; O 99: 0.39 0.79 -0.42; O 161: -0.35 -1.68 1.31; Zn 71: 0.98 1.80 1.16; Zn 65: -0.60 0.70 -2.19; Zn 59: 1.57 -1.60 0.87; O 120: -2.20 0.60 -1.13; O 150: -0.96 1.40 1.91; Ga 31: -1.95 1.73 0.35; O 108: 1.53 0.10 2.15; In 3: 2.21 -0.69 -1.45; Zn 60: -0.30 -0.36 2.78; O 167: 0.61 -0.58 -2.97; Ga 13: -1.75 -2.79 1.33; O 138: -1.34 3.26 -0.50; O 97: 1.80 3.33 -0.47; In 4: -3.52 -0.98 -1.18; O 105: -3.30 -1.83 0.81; O 134: 0.25 2.36 -3.07; O 89: 3.01 1.02 -2.36; O 91: -2.28 -2.62 -1.94", "about_this_form": ["Its H is bonded as at charge +1, and metals nearby trap the two further electrons. Except in Ga-rich films with no In, such forms nearly always lie over their site's form at +1 in HSE06, even with the Fermi level at the conduction edge.", "The film doesn't go back once this defect is undone, so its changes include a lasting rearrangement."], "nuclei": [{"nucleus": "²H of atom 168", "is": "a hydroxyl's H", "neighbours_(and_how_many_O_each_metal_has)": "nearest O at 0.974 and 2.16 Å; its O has Zn at 1.96 Å (5 O), Zn at 2.03 Å (4 O), In at 2.56 Å (4 O)", "C_Q_MHz": {"r²SCAN": 0.266, "LAK": 0.265, "HSE06": 0.268}, "η": {"r²SCAN": 0.03, "LAK": 0.03, "HSE06": 0.03}}, {"nucleus": "¹⁷O of atom 99", "is": "a hydroxyl's O", "neighbours_(and_how_many_O_each_metal_has)": "Zn at 1.96 Å (5 O), Zn at 2.03 Å (4 O), In at 2.56 Å (4 O); H at 0.974 Å", "from_the_defect_Å": 0.97, "in_the_perfect_film": "Zn at 1.94 Å (4 O), Zn at 2.01 Å (4 O), Zn at 2.06 Å (4 O), In at 2.17 Å (6 O)", "moved_from_there_Å": 0.64, "in_the_perfect_film_in_r²SCAN": {"C_Q_MHz": -2.66, "η": 0.49}, "C_Q_MHz": {"r²SCAN": -6.31, "LAK": -6.73, "HSE06": -6.35}, "η": {"r²SCAN": 0.64, "LAK": 0.58, "HSE06": 0.67}}, {"nucleus": "¹¹⁵In of atom 3", "is": "a metal with a share of the trapped electrons", "neighbours": "O at 2.10, 2.21, 2.23 and 2.56 Å; nearest metal Zn at 2.57 Å", "from_the_defect_Å": 2.73, "in_the_perfect_film": "O at 2.05, 2.13, 2.17, 2.17, 2.24 and 2.48 Å; nearest metal Ga at 3.03 Å", "moved_from_there_Å": 0.41, "s_electrons_gained_in_r²SCAN": 0.22, "in_the_perfect_film_in_r²SCAN": {"C_Q_MHz": 259, "η": 0.87}, "C_Q_MHz": {"r²SCAN": -424, "LAK": -433, "HSE06": -451}, "η": {"r²SCAN": 0.18, "LAK": 0.17, "HSE06": 0.17}}, {"nucleus": "⁶⁷Zn of atom 59", "is": "a metal with a share of the trapped electrons", "neighbours": "O at 1.97, 2.04 and 2.13 Å; nearest metal In at 2.57 Å", "from_the_defect_Å": 2.4, "in_the_perfect_film": "O at 1.95, 1.99, 2.00 and 2.00 Å; nearest metal Ga at 2.90 Å", "moved_from_there_Å": 0.44, "s_electrons_gained_in_r²SCAN": 0.06, "in_the_perfect_film_in_r²SCAN": {"C_Q_MHz": -16.6, "η": 0.7}, "C_Q_MHz": {"r²SCAN": 15.9, "LAK": 16.4, "HSE06": 16.4}, "η": {"r²SCAN": 0.89, "LAK": 0.88, "HSE06": 0.89}}], "other_atoms_within_4_Å": {"columns": "the atom (and its neighbours), its distance from the defect in Å, C_Q in MHz in the perfect film in r²SCAN, the same here in r²SCAN, LAK and HSE06, and η here in r²SCAN", "rows": ["O 161 (GaZn2, was GaZn3) 2.16 3.67 4.37 4.02 4.56 0.73", "Zn 71 (5 O, was 4 O) 2.35 -18.1 -21.1 -21.5 -21.5 0.87", "Zn 65 (4 O) 2.38 -25.0 -25.1 -25.3 -26.3 0.43", "O 120 (InGaZn) 2.55 4.97 5.33 4.94 5.56 0.25", "O 150 (GaZn3) 2.56 -2.87 -3.29 -3.14 -3.43 0.18", "Ga 31 (4 O) 2.64 -7.7 12.0 12.0 12.4 0.61", "O 108 (GaZn3) 2.64 1.61 -1.17 -1.06 -1.35 0.15", "Zn 60 (4 O) 2.82 14.5 8.8 8.9 9.0 0.56", "O 167 (InGaZn) 3.08 -5.19 4.43 4.11 4.65 0.69", "Ga 13 (4 O) 3.55 -16.2 -20.7 -20.8 -21.9 0.21", "O 138 (GaZn2) 3.56 4.48 4.83 4.49 5.02 0.84", "O 97 (InZn3, was InZn2) 3.81 5.22 -2.96 -2.80 -3.09 0.82", "In 4 (6 O) 3.84 254 190 188 200 0.98", "O 105 (InGa2) 3.86 3.68 5.16 4.79 5.41 0.47", "O 134 (Ga2Zn2, was Ga2Zn) 3.88 5.47 -2.58 -2.46 -2.72 0.55", "O 89 (In2Ga) 3.96 3.97 3.92 3.63 4.17 0.60", "O 91 (InGa2) 3.98 3.82 4.95 4.59 5.12 0.21"]}, "run_times": ["r²SCAN ground state, with core levels and field gradients, in VASP, 2 runs (168 to 169 atoms): 702 to 898 s each on 16 vCPUs (Intel Xeon).", "LAK ground state, with core levels and field gradients, in VASP (169 atoms): 679 s on 16 vCPUs (Intel Xeon).", "HSE06 ground state, with core levels and field gradients, in VASP (169 atoms): 2,855 s on 16 vCPUs (AMD EPYC)."]}